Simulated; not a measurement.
{"formula": "Co2Ge3S3", "space_group": "R-3", "property": "infrared spectrum", "method": {"name": "r²SCAN, from the harmonic vibrations at Γ and the Born charges", "program": "dft", "known_error": "In our tests of r²SCAN on 200 measured infrared and Raman lines of 41 crystals, half of the frequencies were within 1.6% and nine in ten within 7%, soft ones worst, but no intensity was compared with a measurement."}, "notes": ["By symmetry, the optical modes are 16Ag + 16Eg, seen in Raman spectra alone; and 15Au + 15Eu, seen in infrared spectra alone.", "Only a few kinds of bond are examined in naming a mode's motion, so it may also stretch others.", "The lines are at their harmonic, transverse frequencies. Stability away from Γ wasn't calculated. Intensities are areas, averaged over directions and for a mole of the formula as it's written. A relative one has the largest as 100, and is null where symmetry forbids the line. Brackets give the direction of the field that is absorbed. Only the main shares of the kinetic energy are given."], "caution": "Some of these results are doubtful; see the notes after them.", "values": {"infrared_active_lines": 30, "strongest_line_cm-1": 254, "its_intensity_km_per_mol": 388, "total_intensity_km_per_mol": 2710, "highest_polar_longitudinal_frequency_cm-1": 385, "lines": [{"frequency_cm-1": 97, "symmetry": "Eg", "relative_intensity": null, "raman_active": true, "kinetic_energy": "Ge 76%, Co 16%"}, {"frequency_cm-1": 102, "symmetry": "Ag", "relative_intensity": null, "raman_active": true, "kinetic_energy": "Ge 63%, Co 23%"}, {"frequency_cm-1": 124, "symmetry": "Au (∥ c)", "relative_intensity": 8, "raman_active": false, "kinetic_energy": "Ge 92%"}, {"frequency_cm-1": 126, "symmetry": "Eu (⊥ c)", "relative_intensity": 9, "raman_active": false, "kinetic_energy": "Ge 91%"}, {"frequency_cm-1": 127, "symmetry": "Eg", "relative_intensity": null, "raman_active": true, "kinetic_energy": "Ge 96%"}, {"frequency_cm-1": 129, "symmetry": "Ag", "relative_intensity": null, "raman_active": true, "kinetic_energy": "Ge 94%"}, {"frequency_cm-1": 133, "symmetry": "Eg", "relative_intensity": null, "raman_active": true, "kinetic_energy": "Ge 62%, Co 25%"}, {"frequency_cm-1": 134, "symmetry": "Ag", "relative_intensity": null, "raman_active": true, "kinetic_energy": "Ge 64%, Co 25%"}, {"frequency_cm-1": 135, "symmetry": "Eu (⊥ c)", "relative_intensity": 4, "raman_active": false, "kinetic_energy": "Ge 86%"}, {"frequency_cm-1": 140, "symmetry": "Au (∥ c)", "relative_intensity": 0, "raman_active": false, "kinetic_energy": "Ge 84%"}, {"frequency_cm-1": 153, "symmetry": "Au (∥ c)", "relative_intensity": 0, "raman_active": false, "kinetic_energy": "Ge 85%"}, {"frequency_cm-1": 155, "symmetry": "Eu (⊥ c)", "relative_intensity": 7, "raman_active": false, "kinetic_energy": "Ge 86%"}, {"frequency_cm-1": 156, "symmetry": "Eg", "relative_intensity": null, "raman_active": true, "kinetic_energy": "Ge 56%, Co 27%, S 16%"}, {"frequency_cm-1": 174, "symmetry": "Ag", "relative_intensity": null, "raman_active": true, "kinetic_energy": "Ge 77%, Co 18%"}, {"frequency_cm-1": 176, "symmetry": "Au (∥ c)", "relative_intensity": 0, "raman_active": false, "kinetic_energy": "Ge 48%, Co 43%"}, {"frequency_cm-1": 177, "symmetry": "Eg", "relative_intensity": null, "raman_active": true, "kinetic_energy": "Ge 82%"}, {"frequency_cm-1": 182, "symmetry": "Eu (⊥ c)", "relative_intensity": 85, "raman_active": false, "kinetic_energy": "Ge 72%"}, {"frequency_cm-1": 186, "symmetry": "Ag", "relative_intensity": null, "raman_active": true, "kinetic_energy": "Ge 87%"}, {"frequency_cm-1": 194, "symmetry": "Au (∥ c)", "relative_intensity": 36, "raman_active": false, "kinetic_energy": "Ge 67%, Co 17%, S 16%"}, {"frequency_cm-1": 195, "symmetry": "Eu (⊥ c)", "relative_intensity": 2, "raman_active": false, "kinetic_energy": "Ge 53%, Co 41%"}, {"frequency_cm-1": 201, "symmetry": "Ag", "relative_intensity": null, "raman_active": true, "kinetic_energy": "Ge 77%, Co 20%"}, {"frequency_cm-1": 205, "symmetry": "Eg", "relative_intensity": null, "raman_active": true, "kinetic_energy": "Ge 70%, Co 25%"}, {"frequency_cm-1": 223, "symmetry": "Au (∥ c)", "relative_intensity": 24, "raman_active": false, "kinetic_energy": "S 59%, Co 22%, Ge 19%"}, {"frequency_cm-1": 232, "symmetry": "Eu (⊥ c)", "relative_intensity": 43, "raman_active": false, "kinetic_energy": "S 56%, Co 31%"}, {"frequency_cm-1": 240, "symmetry": "Eg", "relative_intensity": null, "raman_active": true, "kinetic_energy": "S 61%, Ge 29%"}, {"frequency_cm-1": 244, "symmetry": "Ag", "relative_intensity": null, "raman_active": true, "kinetic_energy": "S 61%, Co 28%"}, {"frequency_cm-1": 247, "symmetry": "Eg", "relative_intensity": null, "raman_active": true, "kinetic_energy": "S 67%, Ge 18%"}, {"frequency_cm-1": 254, "symmetry": "Eu (⊥ c)", "relative_intensity": 100, "raman_active": false, "kinetic_energy": "S 54%, Ge 38%"}, {"frequency_cm-1": 266, "symmetry": "Au (∥ c)", "relative_intensity": 7, "raman_active": false, "kinetic_energy": "Co 41%, S 32%, Ge 27%", "motion": "stretches Co–Ge"}, {"frequency_cm-1": 267, "symmetry": "Ag", "relative_intensity": null, "raman_active": true, "kinetic_energy": "S 46%, Co 31%, Ge 24%"}, {"frequency_cm-1": 268, "symmetry": "Eu (⊥ c)", "relative_intensity": 24, "raman_active": false, "kinetic_energy": "Co 68%, S 19%", "motion": "stretches Co–Ge"}, {"frequency_cm-1": 268, "symmetry": "Eg", "relative_intensity": null, "raman_active": true, "kinetic_energy": "Co 52%, Ge 30%, S 18%", "motion": "stretches Co–Ge"}, {"frequency_cm-1": 271, "symmetry": "Au (∥ c)", "relative_intensity": 35, "raman_active": false, "kinetic_energy": "S 51%, Co 37%"}, {"frequency_cm-1": 272, "symmetry": "Ag", "relative_intensity": null, "raman_active": true, "kinetic_energy": "S 43%, Ge 29%, Co 28%", "motion": "stretches Co–Ge"}, {"frequency_cm-1": 281, "symmetry": "Eu (⊥ c)", "relative_intensity": 24, "raman_active": false, "kinetic_energy": "Co 38%, S 33%, Ge 29%", "motion": "stretches Co–Ge"}, {"frequency_cm-1": 281, "symmetry": "Eg", "relative_intensity": null, "raman_active": true, "kinetic_energy": "Co 44%, S 36%, Ge 21%"}, {"frequency_cm-1": 283, "symmetry": "Ag", "relative_intensity": null, "raman_active": true, "kinetic_energy": "Co 46%, Ge 38%, S 16%", "motion": "stretches Co–Ge"}, {"frequency_cm-1": 284, "symmetry": "Au (∥ c)", "relative_intensity": 0, "raman_active": false, "kinetic_energy": "Co 42%, Ge 31%, S 28%", "motion": "stretches Co–Ge"}, {"frequency_cm-1": 290, "symmetry": "Eu (⊥ c)", "relative_intensity": 93, "raman_active": false, "kinetic_energy": "S 49%, Ge 27%, Co 25%", "motion": "stretches Co–Ge"}, {"frequency_cm-1": 291, "symmetry": "Eg", "relative_intensity": null, "raman_active": true, "kinetic_energy": "S 46%, Co 45%"}, {"frequency_cm-1": 293, "symmetry": "Au (∥ c)", "relative_intensity": 53, "raman_active": false, "kinetic_energy": "Co 46%, S 33%, Ge 20%"}, {"frequency_cm-1": 299, "symmetry": "Ag", "relative_intensity": null, "raman_active": true, "kinetic_energy": "Co 55%, S 41%"}, {"frequency_cm-1": 306, "symmetry": "Eu (⊥ c)", "relative_intensity": 17, "raman_active": false, "kinetic_energy": "Co 48%, S 38%", "motion": "stretches Co–Ge"}, {"frequency_cm-1": 310, "symmetry": "Eg", "relative_intensity": null, "raman_active": true, "kinetic_energy": "Co 41%, Ge 33%, S 26%", "motion": "stretches Co–Ge"}, {"frequency_cm-1": 316, "symmetry": "Ag", "relative_intensity": null, "raman_active": true, "kinetic_energy": "S 43%, Co 40%, Ge 18%", "motion": "stretches Co–Ge"}, {"frequency_cm-1": 324, "symmetry": "Au (∥ c)", "relative_intensity": 56, "raman_active": false, "kinetic_energy": "Co 43%, Ge 36%, S 20%", "motion": "stretches Co–Ge"}, {"frequency_cm-1": 341, "symmetry": "Au (∥ c)", "relative_intensity": 0, "raman_active": false, "kinetic_energy": "S 68%, Co 21%", "motion": "stretches Co–S"}, {"frequency_cm-1": 343, "symmetry": "Ag", "relative_intensity": null, "raman_active": true, "kinetic_energy": "S 69%, Co 24%", "motion": "stretches Co–S"}, {"frequency_cm-1": 344, "symmetry": "Eg", "relative_intensity": null, "raman_active": true, "kinetic_energy": "S 60%, Co 35%", "motion": "stretches Co–S"}, {"frequency_cm-1": 350, "symmetry": "Eu (⊥ c)", "relative_intensity": 13, "raman_active": false, "kinetic_energy": "S 67%, Co 23%", "motion": "stretches Co–S"}, {"frequency_cm-1": 353, "symmetry": "Ag", "relative_intensity": null, "raman_active": true, "kinetic_energy": "S 93%"}, {"frequency_cm-1": 353, "symmetry": "Eu (⊥ c)", "relative_intensity": 23, "raman_active": false, "kinetic_energy": "S 67%, Co 28%", "motion": "stretches Co–S"}, {"frequency_cm-1": 357, "symmetry": "Au (∥ c)", "relative_intensity": 3, "raman_active": false, "kinetic_energy": "S 73%, Co 20%", "motion": "stretches Co–S"}, {"frequency_cm-1": 357, "symmetry": "Ag", "relative_intensity": null, "raman_active": true, "kinetic_energy": "S 60%, Co 36%", "motion": "stretches Co–S"}, {"frequency_cm-1": 361, "symmetry": "Eu (⊥ c)", "relative_intensity": 13, "raman_active": false, "kinetic_energy": "S 70%, Co 24%", "motion": "stretches Co–S"}, {"frequency_cm-1": 365, "symmetry": "Eg", "relative_intensity": null, "raman_active": true, "kinetic_energy": "S 64%, Co 33%", "motion": "stretches Co–S"}, {"frequency_cm-1": 373, "symmetry": "Au (∥ c)", "relative_intensity": 9, "raman_active": false, "kinetic_energy": "S 68%, Co 25%", "motion": "stretches Co–S"}, {"frequency_cm-1": 375, "symmetry": "Eu (⊥ c)", "relative_intensity": 6, "raman_active": false, "kinetic_energy": "S 75%, Co 18%", "motion": "stretches Co–S"}, {"frequency_cm-1": 376, "symmetry": "Eg", "relative_intensity": null, "raman_active": true, "kinetic_energy": "S 91%"}, {"frequency_cm-1": 377, "symmetry": "Ag", "relative_intensity": null, "raman_active": true, "kinetic_energy": "S 83%", "motion": "stretches Co–S"}, {"frequency_cm-1": 382, "symmetry": "Eg", "relative_intensity": null, "raman_active": true, "kinetic_energy": "S 74%, Co 20%", "motion": "stretches Co–S"}, {"frequency_cm-1": 384, "symmetry": "Au (∥ c)", "relative_intensity": 7, "raman_active": false, "kinetic_energy": "S 88%", "motion": "stretches Co–S"}]}, "structure": {"cell": {"a": 11.304, "c": 13.877}, "sites": [["Co", "6c", 0, 0, 0.2447], ["Co", "18f", 0.0004, 0.4981, 0.7563], ["Ge", "18f", 0.0109, 0.8376, 0.3396], ["Ge", "18f", 0.0602, 0.4557, 0.6057], ["S", "18f", 0.0189, 0.8381, 0.8345], ["S", "18f", 0.0538, 0.4529, 0.1002]], "relaxed_in": "r²SCAN", "starting_structure": "a calculated one from the Materials Project"}, "ground_state": {"method": "r²SCAN", "program": "dft", "energy_above_hull_meV_per_atom": 0, "magnetic_order": "none"}, "notes_on_the_results": {"notes": ["The second strongest line, at 290 cm⁻¹, is 93% as strong as the strongest, so a small error could make them change places.", "The Born charges, as means over directions and each element's atoms, are −3.79 for Co, 3.05 for Ge and −0.53 for S. A line's dipole needn't follow from the mean Born charges, since their principal values run from 2.44 to 3.88 for Ge and from −0.84 to −0.18 for S.", "The remaining notes are on the crystal's structure and ground state.", "At its size, the gap in r²SCAN is typically 20 to 40% too narrow, by our tests, and can be under half the real one."]}, "run_times": {"this_property": ["r²SCAN DFPT Γ-point phonons, permittivity and Born charges with their ground state (32 atoms, 54 k-points, further k-points of its own for the field's response): 10 s on one H100 GPU."]}}